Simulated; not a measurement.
{"formula": "Ba2IrSbN", "space_group": "P4/mmm", "property": "relaxed structure and formation energy", "method": {"name": "r²SCAN+rVV10", "program": "dft"}, "notes": ["A learned potential took the relaxation's first steps, and DFT finished it. No distortion of lower symmetry was looked for, except any that an order of spins or orbitals brings, so the crystal may be unstable against one.", "The values with spin–orbit coupling rest on a further run, with no atom moved. All the others leave it out.", "The hull is built from a list of measured and predicted phases of these elements, in the same method. Most of those were relaxed by a learned potential and then loosely by DFT, which in a few left the potential's cell as it was.", "In our tests the cohesive energies of 22 transition metals missed by 0.4 eV per atom on average, and a compound carries its elements' errors in proportion.", "The states at the Fermi level are averaged over about 0.1 eV.", "The formation energy is relative to bcc Ba, fcc Ir, rhombohedral Sb and N₂ molecules.", "Our list of phases has no other structure of this formula, so none was compared."], "values": {"formation_energy_eV_per_atom": -0.856, "energy_above_hull_meV_per_atom": 70, "cohesive_energy_eV_per_atom": 4.78, "band_gap_eV": 0.0, "states_at_fermi_level_per_eV_per_atom": 0.3, "unenhanced_sommerfeld_coefficient_mJ_per_K2_per_mol_of_atoms": 0.71, "density_g_per_cm3": 7.34, "volume_Å3_per_atom": 27.28, "magnetic_order": "none", "formation_energy_with_spin_orbit_eV_per_atom": -0.854, "band_gap_with_spin_orbit_eV": 0.0, "states_at_fermi_level_with_spin_orbit_per_eV_per_atom": 0.29, "dimensions_of_bonding": 3, "is_polar": false, "nearest_neighbours_Å": {"Ir–N": 1.85, "Ba–N": 3.03, "Ba–Sb": 3.55}, "neighbours": {"Ba": "2 N at 3.03 Å (180° apart), 4 Ir at 3.55 Å and 4 Sb at 3.55 Å", "Ir": "2 N at 1.85 Å (180° apart) and 8 Ba at 3.55 Å", "Sb": "8 Ba at 3.55 Å", "N": "2 Ir at 1.85 Å (180° apart) and 4 Ba at 3.03 Å [NIr₂Ba₄ octahedron, uneven bonds]"}, "shortest_distances_of_other_pairs_Å": {"Ba–Ba": 3.71, "Ir–Ir": 3.71, "Sb–Sb": 3.71}, "lowest_mixture_of_other_formulas": [{"formula": "BaIrN", "space_group": "P4/mmm", "share_of_atoms": 0.55, "formation_energy_eV_per_atom": -0.712, "structure_is_from": "our own calculations"}, {"formula": "Ba5Sb4", "space_group": "Cmce", "share_of_atoms": 0.375, "formation_energy_eV_per_atom": -1.316, "structure_is_from": "the Materials Project"}, {"formula": "IrSb2", "space_group": "P2_1/c", "share_of_atoms": 0.05, "formation_energy_eV_per_atom": -0.43, "structure_is_from": "the Materials Project"}, {"formula": "BaN2", "space_group": "C2/c", "share_of_atoms": 0.025, "formation_energy_eV_per_atom": -0.758, "structure_is_from": "the Materials Project"}], "energy_above_that_mixture_meV_per_atom": 70}, "structure": {"cell": {"a": 6.064, "c": 3.709}, "sites": [["Ba", "2e", 0, 0.5, 0.5], ["Ir", "1a", 0, 0, 0], ["Sb", "1c", 0.5, 0.5, 0], ["N", "1b", 0, 0, 0.5]], "relaxed_in": "r²SCAN+rVV10", "before_relaxation": {"source": "a calculated one from the Alexandria database", "space_group": "P4/mmm", "cell": {"a": 6.161, "c": 3.749}, "sites": [["Ba", "2e", 0, 0.5, 0.5], ["Ir", "1a", 0, 0, 0], ["Sb", "1c", 0.5, 0.5, 0], ["N", "1b", 0, 0, 0.5]]}}, "notes_on_the_results": {"notes": ["No lower state came from starting with parallel or opposed spins."], "on_the_method": {"known_error": "On compounds with a large volume per atom in our tests, it missed measured formation enthalpies by 0.06 eV per atom and volumes by 1.7% on average. Its competing phases and elements may have used any of our builds. Put on one zero, their energies agreed within 0.13 meV per atom in nine of ten, but about one magnetic run in fifty ended in another state."}}, "run_times": {"relaxation_and_ground_state": ["The learned potential PET-MAD, first guess at the structure, which DFT may not use (5 atoms): 15 s on 4 vCPUs (AMD EPYC).", "r²SCAN+rVV10 single point, 11 runs: from 7 s (5 atoms, 216 k-points, light settings) to 27 s (5 atoms, 648 k-points) on 4 vCPUs (Intel Xeon), summing to 3.1 min.", "r²SCAN+rVV10 relaxation (5 atoms, 252 k-points, 5 steps): 20 s on 4 vCPUs (Intel Xeon).", "r²SCAN+rVV10 single point with band energies (5 atoms, 350 k-points, bands at 165 k-points): 14 s on 4 vCPUs (Intel Xeon).", "r²SCAN+rVV10 single point with density of states (5 atoms, 128 k-points, 1,024-point k-mesh for the density of states): 17 s on 4 vCPUs (Intel Xeon).", "r²SCAN+rVV10+SOC single point with density of states (5 atoms, 128 k-points, 1,024-point k-mesh for the density of states): 11 s on 16 vCPUs (Intel Xeon).", "Together these used 20 vCPU-minutes."]}}